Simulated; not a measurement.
{"title": "BH* → B* + H*, bridging the two atoms of one dimer (Si and Si) on Si(001)-2×1", "sort": "decomposition of an adsorbed fragment", "process": "epitaxy on Si from the vapour, or its doping, pretreatment or contamination", "equation": "BH* → B* + H*", "surface": "Si(001)-2×1: rows of dimers, eight to a cell. It is clean but for the reacting site. The site is the two atoms of one dimer (Si and Si), which the group bridges. In the equation, * marks a group on the surface.", "series": [{"series": "decomposition of an adsorbed fragment, as the reaction changes (crystal: Si; face: (001)-2×1; cover of the other sites: none; bridging the two atoms of one dimer (Si and Si))", "what_changes": "the reaction", "here": "BH* → B* + H*"}, {"series": "decomposition of an adsorbed fragment, as the crystal changes (reaction: BH* → B* + H*; face: (001)-2×1; cover of the other sites: none; site: the two atoms of one dimer, bridged)", "what_changes": "the crystal", "here": "Si, bridging the two atoms of one dimer (Si and Si)"}, {"series": "decomposition of an adsorbed fragment, as the crystal changes (reaction: BH* → B* + H*; face: (001)-2×1; cover of the other sites: none; strain: that of growth on Si; bridging the two atoms of one dimer (Si and Si))", "what_changes": "the crystal", "here": "Si"}, {"series": "decomposition of an adsorbed fragment, as the site changes (reaction: BH* → B* + H*; crystal: Si; face: (001)-2×1; cover of the other sites: none)", "what_changes": "the site", "here": "bridging the two atoms of one dimer (Si and Si)"}, {"series": "decomposition of an adsorbed fragment, as the top layers change (reaction: BH* → B* + H*; crystal: Si; face: (001)-2×1; cover of the other sites: none; site: the two atoms of one dimer, bridged)", "what_changes": "the top layers", "here": "the crystal's own, bridging the two atoms of one dimer (Si and Si)"}], "method": {"slab": "The slab has 7 atomic layers, and was built at the bulk's r²SCAN+rVV10 lattice constants. Its lowest two layers are held, as is the underside's ending of H. The top's reconstruction and cover were chosen, and weren't tested against others. For this record DFT relaxed all but the 64 held atoms of the slab's 146 (BSi₁₁₂H₃₃), in a periodic cell of 15.37 by 15.37 Å at 90° (2.36 nm²) that is 25 Å high.", "dft": "Plane-wave PAW DFT in our DFT code, with a cutoff of 510 eV (around which the plane waves fade out), the single k-point (0.25, 0.25), Gaussian smearing of 0.02 eV and a dipole correction. Structures were converged on r²SCAN+rVV10's own forces, to 0.03 eV/Å unless a doubt says otherwise, by our optimiser, in which a learned potential only chooses the next point. Each energy is then a single point with a search for lower electronic states, magnetic ones included. The values in HSE06-D3(BJ), rev-vdW-DF2 and RPBE are such single points on r²SCAN+rVV10's structures, and not those methods' own minima or saddles. RPBE has no dispersion term, so can put a state that dispersion binds, as it does a large adsorbed molecule, far too high.", "search": "Paths were searched with the potential PET-MAD (PET-MAD-S 1.6, learned from r²SCAN without spin), with D3(BJ) added. From 4 choices of reacting atoms it relaxed 103 poses with the bonds half made, tried to climb from 9 of them to saddles, and drove the bonds from 10 other starts, and found 10 paths, repeats included. One of the lowest paths was then tried in DFT. Each saddle has a negative curvature in DFT, and was followed down on both sides. A lower path, or another reaction altogether, may exist. For the product, DFT also began from a like step's form, with this step's elements put in and relaxed on a learned potential.", "zero_point_terms": "They are harmonic, from the vibrations of 8 atoms at and around the reacting bonds, with all the others held. Each is for r²SCAN+rVV10's own states, and needn't suit a method whose value is between others.", "warnings": "The optimiser's points go through the program's interface for dynamics, which can warn of a trajectory's energy whenever the search jumps to an unrelated structure. A real change of electronic state at a given structure shows against its single point, and is then listed as a doubt."}, "known_errors": ["This sort of step missed our check against measurements. Against a barrier that we estimated from the measured lifetime of SiH₃ on Si(001) and an assumed prefactor, with zero-point terms added and the lowest of our mechanisms, r²SCAN+rVV10 was 0.34 eV too low (36% of its size). On the same structures the error was 0.34 eV (37%) in HSE06-D3(BJ), 0.53 eV (56%) in rev-vdW-DF2, 0.40 eV (43%) in RPBE.", "In 94 random steps of this kind, a second search with two to four times the tries found a path more than 0.1 eV lower, or one with no barrier, in 6, where barriers averaged 1.0 eV. Six slower ones hadn't ended, and neither search can find a mechanism that wasn't among its routes.", "On our structures, mostly of non-metals, VASP's single points repeated 133 of r²SCAN+rVV10's barriers to 0.008 eV on average (1% of their mean size), and 159 reaction energies to 0.012 eV (1%). A finer k-mesh moved such values by under 0.01 eV on average (under 1%), and by 0.17 eV at most.", "Energies are electronic ones, extrapolated to no smearing, with no zero-point, thermal or entropy terms and no spin–orbit coupling. They hold for this slab and coverage, and the slab's size wasn't varied for this case."], "doubts": ["Some of these results are doubtful; see the notes after them."], "reacting_bonds": {"site_and_mechanism": "the group's H moves to a surface Si atom that is two bonds from its site", "bonds_to_form": ["H146–Si16"], "bonds_to_break": ["B145–H146"]}, "outcome": "One saddle was found on the path.", "values": [{"quantity": "barrier", "definition": "The energy of the saddle less that of the surface before the step.", "eV": {"r²SCAN+rVV10": 1.71, "HSE06-D3(BJ)": 1.84, "rev-vdW-DF2": 1.63, "RPBE": 1.68}, "agreement": "The slab's 3 methods with dispersion span 0.21 eV, or 12% of r²SCAN+rVV10's value.", "zero_point_term_to_add_eV": {"r²SCAN+rVV10": -0.1}}, {"quantity": "reverse barrier", "definition": "The energy of the saddle less that of the path's end.", "eV": {"r²SCAN+rVV10": 1.04, "HSE06-D3(BJ)": 1.11, "rev-vdW-DF2": 0.96, "RPBE": 0.98}, "agreement": "The slab's 3 methods with dispersion span 0.15 eV, or 14% of r²SCAN+rVV10's value.", "zero_point_term_to_add_eV": {"r²SCAN+rVV10": -0.08}}, {"quantity": "reaction energy", "definition": "The energy of the path's end less that of the surface before the step. It's negative where the step releases energy. The product is the minimum in which this path ends, and may not be the lowest.", "eV": {"r²SCAN+rVV10": 0.67, "HSE06-D3(BJ)": 0.73, "rev-vdW-DF2": 0.66, "RPBE": 0.7}, "agreement": "The slab's 3 methods with dispersion agree on the sign, and span 0.07 eV, or 10% of r²SCAN+rVV10's value. RPBE, without dispersion, has the same sign as r²SCAN+rVV10.", "zero_point_term_to_add_eV": {"r²SCAN+rVV10": -0.03}}, {"quantity": "reaction energy to the lowest product found", "definition": "The same equation's energy, to the lowest product found, which DFT relaxed from a form that this or a like step had reached. This case's series take this value. In it Si16 is bonded to H146, Si32, Si28 and Si15; Si24 is bonded to B145, Si39, Si40, Si8 and Si12; Si28 is bonded to B145, Si43, Si16, Si44 and Si12; B145 is bonded to Si12, Si11, Si28 and Si24; H146 is bonded to Si16. It has unpaired, opposed spins, unlike the path's end.", "eV": {"r²SCAN+rVV10": 0.07, "HSE06-D3(BJ)": 0.02, "rev-vdW-DF2": 0.18, "RPBE": 0.26}, "agreement": "The slab's 3 methods with dispersion agree on the sign, and span 0.16 eV. RPBE, without dispersion, has the same sign as r²SCAN+rVV10."}], "rate_constants": {"about": "log₁₀ of rates in s⁻¹ over one saddle at one site, by harmonic transition-state theory. Each takes its method's energies, and r²SCAN+rVV10's quantum vibrations of the atoms that the zero-point terms cover, with those under 50 cm⁻¹ raised to that. The spread is that of the methods with dispersion. It isn't the whole error, since tunnelling, other paths, anharmonic motion and the other atoms' entropy are left out. None is given where a barrier is too low for the theory, or from a molecule that the method binds by under 3kT. They haven't been checked against measurements, and aren't rates of growth or etching.", "tables": [{"of": "From the surface before the step over the saddle.", "rates": [{"celsius": 400, "log10_per_second": {"r²SCAN+rVV10": 0.7, "HSE06-D3(BJ)": -0.2, "rev-vdW-DF2": 1.3, "RPBE": 0.9}, "spread_in_decades": 1.5}, {"celsius": 600, "log10_per_second": {"r²SCAN+rVV10": 3.5, "HSE06-D3(BJ)": 2.8, "rev-vdW-DF2": 4.0, "RPBE": 3.7}, "spread_in_decades": 1.2}, {"celsius": 800, "log10_per_second": {"r²SCAN+rVV10": 5.3, "HSE06-D3(BJ)": 4.7, "rev-vdW-DF2": 5.7, "RPBE": 5.4}, "spread_in_decades": 1.0}, {"celsius": 1000, "log10_per_second": {"r²SCAN+rVV10": 6.5, "HSE06-D3(BJ)": 6.0, "rev-vdW-DF2": 6.9, "RPBE": 6.6}, "spread_in_decades": 0.9}]}, {"of": "Backwards from the path's end over the saddle.", "rates": [{"celsius": 400, "log10_per_second": {"r²SCAN+rVV10": 5.6, "HSE06-D3(BJ)": 5.1, "rev-vdW-DF2": 6.2, "RPBE": 6.1}, "spread_in_decades": 1.1}, {"celsius": 600, "log10_per_second": {"r²SCAN+rVV10": 7.3, "HSE06-D3(BJ)": 7.0, "rev-vdW-DF2": 7.8, "RPBE": 7.7}, "spread_in_decades": 0.8}, {"celsius": 800, "log10_per_second": {"r²SCAN+rVV10": 8.4, "HSE06-D3(BJ)": 8.1, "rev-vdW-DF2": 8.8, "RPBE": 8.7}, "spread_in_decades": 0.7}, {"celsius": 1000, "log10_per_second": {"r²SCAN+rVV10": 9.2, "HSE06-D3(BJ)": 8.9, "rev-vdW-DF2": 9.5, "RPBE": 9.4}, "spread_in_decades": 0.6}]}]}, "notes": ["HSE06-D3(BJ)'s values are less sure, since the program warned of the surface before the step, the saddle and the path's end (dispersion reference change)."], "states": {"about": "All of these are r²SCAN+rVV10's, unless a key names another method. An atom's number is its place in the cell, and a bonded neighbour is any atom within about 1.3 times the sum of the covalent radii, which at a saddle can be a mere contact. Energies count from the surface before the step, with any arriving gas far away. An imaginary wavenumber is from DFT's curvature along a direction that the optimiser's model gave, so its size is a lower limit. Stiff vibrations are the harmonic ones above 1300 cm⁻¹, of the atoms around the reacting bonds alone. Bader's charges are left out where their basins were doubtful, and on a slab with covalent bonds between like atoms, where their signs can mislead. Löwdin's are on another scale, and are too positive by the electrons that their orbitals miss, as their mean shows. A slab's gap and edges are those of the whole thin slab at its k-points, surface states and underside included, so they aren't the material's own. Those points omit Γ, so they can overstate even the slab's gap, and serve only to compare states. The dipole is the whole cell's, and is positive where its positive end is on top.", "in_order": [{"state": "the surface before the step", "is": "a minimum", "energy_eV": 0.0, "lengths_Å": {"H146–Si16": 5.93, "B145–H146": 1.19}, "stiff_vibrations_per_cm": [2633], "bonded_neighbours_Å": {"Si16": "Si15 2.32, Si32 2.32, Si28 2.33", "B145": "H146 1.19, Si11 1.92, Si12 1.93", "H146": "B145 1.19"}, "loewdin_charges_e": {"Si16": 0.24, "B145": -0.43, "H146": 0.1, "mean of all atoms": 0.04}, "gap_eV": {"r²SCAN+rVV10": 0.59, "HSE06-D3(BJ)": 0.96}, "band_edges_from_the_vacuum_eV": {"r²SCAN+rVV10": {"highest_filled": -5.32, "lowest_empty": -4.73}, "HSE06-D3(BJ)": {"highest_filled": -5.48, "lowest_empty": -4.52}}, "dipole_e_Å": -0.34}, {"state": "the path's start", "is": "a minimum", "energy_eV": 0.0, "lengths_Å": {"H146–Si16": 3.44, "B145–H146": 1.19}}, {"state": "the saddle", "is": "a saddle", "energy_eV": 1.71, "lengths_Å": {"H146–Si16": 1.63, "B145–H146": 2.01}, "angles_deg": {"B145–H146–Si16": 124}, "imaginary_wavenumber_per_cm": 849, "stiff_vibrations_per_cm": [1401], "bonded_neighbours_Å": {"Si16": "H146 1.63, Si28 2.37, Si15 2.39, Si32 2.46", "B145": "Si12 1.91, Si11 1.94", "H146": "Si16 1.63"}, "loewdin_charges_e": {"Si16": 0.18, "B145": -0.29, "H146": -0.02, "mean of all atoms": 0.04}, "gap_eV": {"r²SCAN+rVV10": 0.53, "HSE06-D3(BJ)": 0.89}, "dipole_e_Å": -0.37}, {"state": "the path's end", "is": "a minimum", "energy_eV": 0.67, "lengths_Å": {"H146–Si16": 1.49, "B145–H146": 4.3}, "stiff_vibrations_per_cm": [2154], "bonded_neighbours_Å": {"Si16": "H146 1.49, Si28 2.36, Si32 2.36, Si15 2.45", "B145": "Si11 1.89, Si12 1.89", "H146": "Si16 1.49"}, "loewdin_charges_e": {"Si16": 0.17, "B145": -0.27, "H146": -0.04, "mean of all atoms": 0.04}, "gap_eV": {"r²SCAN+rVV10": 0.49, "HSE06-D3(BJ)": 0.85}, "dipole_e_Å": -0.42}]}, "structures": {"about": "Positions in Å of the reacting groups and the atoms that hold them, with the vacuum along +z. The slab is periodic in its plane, so two bonded atoms may be printed a cell apart. The minima and saddles are r²SCAN+rVV10's.", "the path's start": "Si11 8.21 7.67 14.97; Si12 10.93 7.67 15.03; Si15 8.27 11.54 15.24; Si16 10.49 11.55 14.56; Si28 11.48 9.58 13.79; Si32 11.41 13.56 13.81; B145 9.54 8.16 16.27; H146 9.58 9.18 16.88", "the saddle": "Si11 8.37 7.86 14.90; Si12 11.05 7.76 14.76; Si15 8.09 11.54 15.23; Si16 10.45 11.29 14.96; Si28 11.45 9.67 13.55; Si32 11.36 13.37 14.00; B145 9.82 8.34 16.09; H146 10.53 10.21 16.18", "the path's end": "Si11 8.16 7.71 14.78; Si12 10.94 7.70 14.82; Si15 8.28 11.53 15.34; Si16 10.71 11.57 15.04; Si28 11.44 9.73 13.75; Si32 11.39 13.48 13.83; B145 9.53 7.64 16.08; H146 11.40 11.51 16.37"}, "notes_on_the_results": {"doubts": ["The program warned of the lowest product in HSE06-D3(BJ) (dispersion reference change)."]}, "run_times": ["relaxations with the learned potential PET-MAD and D3(BJ) (146 atoms): 78 s on 8 vCPUs (AMD EPYC).", "r²SCAN+rVV10 relaxation in our DFT code, with the learned potential PET-MAD choosing the steps, 9 runs (146 atoms): 119 to 750 s each on 16 vCPUs (AMD EPYC, AMD EPYC 9755, Intel Xeon).", "r²SCAN+rVV10 single point in our DFT code, with a search for lower electronic states, 12 runs (146 atoms): 165 to 1,000 s each on 16 vCPUs (AMD EPYC, AMD EPYC 9755, Intel Xeon).", "search for the step's paths with the learned potential PET-MAD and D3(BJ) (146 atoms): 1,399 s on 16 vCPUs (AMD EPYC).", "r²SCAN+rVV10 search for saddles and their ends in our DFT code, with the learned potential PET-MAD choosing the steps (146 atoms): 675 s on 16 vCPUs (AMD EPYC).", "rev-vdW-DF2 single point in our DFT code, with a search for lower electronic states, 2 runs (146 atoms): 91 to 281 s each on 16 vCPUs (AMD EPYC, AMD EPYC 9755).", "RPBE single point in our DFT code, with a search for lower electronic states, 2 runs (146 atoms): 83 to 211 s each on 16 vCPUs (AMD EPYC, AMD EPYC 9755).", "HSE06-D3(BJ) single point in our DFT code, with a search for lower electronic states (146 atoms): 20 s on one H100.", "HSE06-D3(BJ) single point in our DFT code, with a search for lower electronic states (146 atoms): 27 s on one H200.", "rev-vdW-DF2 single points on 2 structures in our DFT code, with a search for lower electronic states (146 atoms): 190 s on 16 vCPUs (AMD EPYC).", "RPBE single points on 2 structures in our DFT code, with a search for lower electronic states (146 atoms): 195 s on 16 vCPUs (AMD EPYC).", "HSE06-D3(BJ) single points on 2 structures in our DFT code, with a search for lower electronic states (146 atoms): 42 s on one H200.", "r²SCAN+rVV10 force constants by finite differences in our DFT code, 3 runs (146 atoms): 510 to 832 s each on 16 vCPUs (AMD EPYC).", "search for the lowest product with the learned potential PET-MAD and D3(BJ) (146 atoms): 494 s on 16 vCPUs (AMD EPYC)."]}